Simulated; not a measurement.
{"formula": "Sr2RhRuO8", "space_group": "P1", "property": "Mössbauer parameters", "of": {"nucleus": "99Ru"}, "method": {"name": "r²SCAN", "program": "dft", "known_error": "In our tests its isomer shifts missed 11 measured ones by 0.06 mm/s on average, of a range of 1.9."}, "notes": ["The parameters are for atoms at rest. Velocities are for the γ ray of 89.4 keV. The coupling is eQVzz, for the excited level's tabulated quadrupole moment Q of +231 mb (Stone, IAEA, INDC(NDS)-0833, 2021).", "The hyperfine field rests on the calculated magnetic order, leaves out its orbital and dipolar parts, which can be as large, and isn't given as a value. In our tests on two oxides, with parallel spins, it was 0.9 and 2.9 times the measured one.", "The isomer shift is against Ru metal, from the density at the nucleus by a straight line that is fitted to the measured shifts of 11 sites. Four of those are complex ions, which we calculated in salts of our own choice. We haven't compared this nucleus's calculated couplings with measured ones.", "The gradients are those of the magnetic state, whose order, uneven filling of the orbitals or slight distortion can give a site a gradient or an asymmetry that the structure's symmetry forbids.", "The gradient at Ru depends on how its open d shell is filled, which spin–orbit coupling, left out here, can change. In our tests on four salts of Fe with nearly degenerate d orbitals, the splittings were mostly 1.6 to 3 times too large.", "The remaining notes are on the crystal's structure and ground state.", "The ground state leaves out spin–orbit coupling, which is strong on Rh and Ru, and can change or remove the moments, and with them the order and any gap.", "r²SCAN can choose the wrong magnetic order, or give one to a crystal that really has none."], "caution": "The crystal's structure or ground state is in some doubt; see the notes after the results.", "values": {"sites": {"Ru": {"isomer_shift_mm_per_s": 0.53, "quadrupole_coupling_mm_per_s": 0.57, "Vzz_1e21_V_per_m2": 7.37, "asymmetry": 0.13, "Vzz_axis": "at 82° to its shortest bond (to O)", "contact_hyperfine_field_T": null}}}, "structure": {"cell": {"a": 5.275, "b": 5.995, "c": 6.172, "alpha": 76.57, "beta": 68.54, "gamma": 75.9}, "sites": [["Sr", "1a", 0, 0, 0], ["Sr", "1a", 0.2584, 0.3503, 0.3197], ["Rh", "1a", 0.6307, 0.1909, 0.656], ["Ru", "1a", 0.6192, 0.6839, 0.6522], ["O", "1a", 0.3992, 0.5248, 0.5922], ["O", "1a", 0.4082, 0.1596, 0.9731], ["O", "1a", 0.4079, 0.9822, 0.6015], ["O", "1a", 0.4633, 0.6384, 0.9607], ["O", "1a", 0.8001, 0.234, 0.3279], ["O", "1a", 0.8384, 0.8858, 0.7083], ["O", "1a", 0.8665, 0.3596, 0.7115], ["O", "1a", 0.8716, 0.6943, 0.3662]], "relaxed_in": "r²SCAN", "starting_structure": "a calculated one from the Alexandria database"}, "ground_state": {"method": "r²SCAN", "program": "dft", "energy_above_hull_meV_per_atom": 117, "magnetic_order": "antiferromagnetic"}, "notes_on_the_results": {"notes": ["At Ru the calculation gives a contact hyperfine field of size 11.5 T.", "By Löwdin's projections, Ru's d orbitals hold 5.86 electrons, and dxy + dx²−y² − (dxz + dyz)/2 − dz² is −0.18, with z along the axis of Vzz. These counts move charge from anions to cations, so they compare only between sites with like neighbours, and to about 0.03 electron. A positive imbalance makes Vzz more positive, but uneven p orbitals, which aren't counted, often outweigh it.", "The remaining notes are on the crystal's structure and ground state.", "The crystal's relaxation began in space group P-1 with 12 atoms in the primitive cell, and didn't keep that symmetry.", "Against the structure on which the magnetic orders were first compared, the lowest one's relaxation strains the crystal by up to 1.7% and shifts atoms by up to 0.24 Å.", "Without a U, the gap in r²SCAN of a compound with moments on an open d shell can be several times too narrow."]}, "run_times": {"this_property": ["r²SCAN single point with electric field gradients (24 atoms, 112 k-points, spin-polarised): 57 s on 16 vCPUs (AMD EPYC).", "r²SCAN single point (24 atoms, 112 k-points, spin-polarised): 84 s on 16 vCPUs (AMD EPYC).", "Together these used 38 vCPU-minutes."]}}